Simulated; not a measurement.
{"formula": "V3Al2", "space_group": "C2/c", "property": "orbital make-up of the electronic states", "method": {"name": "r²SCAN, with Löwdin's projections of the states", "program": "our DFT code", "known_error": "In our tests on 61 crystals, our DFT code and VASP agreed within 0.05 eV on a centre and 1 point on a share nine times in ten, but another choice of orbitals often changes a share by 10 to 60% of itself, and typically moves a centre by 0.1 eV, or by 0.3 for an early metal's d and 0.7 for a metal's p."}, "notes": ["Our DFT code projects the states on free atoms' orbitals, made orthogonal by Löwdin's method, and our own script averages over energy, so counts and shares are approximate.", "A shell's centre is the mean energy of the middle 80% of its filled states, over all its element's atoms, and its marks are the means around their 10% and 90% points. Its count includes its share of the bonds, so a formally empty shell has one too.", "Energies are from the Fermi level, and states are counted down to −17 eV. A shell may have gaps between its marks, so its centre is a mean and needn't be a level. Weight in a distant band can pull a mark far out, and the centre too.", "Densities of states are of both spins, and are converged to about 5%, except beside narrow peaks and in dips. Those at the Fermi level are averaged over about 0.1 eV, so beside a steep edge they take in its tail.", "The rest of the states lies in shells that aren't named, such as most elements' outer s, or in no orbital, as between the atoms. Most metals' empty p shells aren't projected on, so their neighbours' counts and shares take in part of that weight."], "structure": {"cell": {"a": 9.234, "b": 4.912, "c": 6.616, "beta": 111.62}, "sites": [["V", "4e", 0, 0.1352, 0.25], ["V", "8f", 0.0995, 0.3616, 0.9536], ["Al", "8f", 0.1967, 0.1585, 0.6485]], "relaxed_in": "r²SCAN", "starting_structure": "a calculated one from the Alexandria database"}, "values": {"filled_shells": {"V 3d": {"electrons_per_atom": 4.0, "centre_eV": -1.64, "lower_mark_eV": -3.7, "upper_mark_eV": -0.4}, "Al 3p": {"electrons_per_atom": 2.4, "centre_eV": -3.35, "lower_mark_eV": -6.7, "upper_mark_eV": -1.1}}, "states_at_the_fermi_level_per_eV_per_atom": 0.78, "mean_states_per_eV_per_atom_in_ranges_from_the_fermi_level": {"−1.5 to 0 eV": 0.92, "−0.3 to 0 eV": 0.7, "0 to 0.3 eV": 0.78, "0 to 1.5 eV": 1.1}, "shares_at_the_fermi_level_percent": {"V 3d": 90, "Al 3p": 6, "the rest": 4}, "states_at_the_fermi_level_per_eV_per_atom_of_its_element": {"V 3d": 1.16, "Al 3p": 0.12}}, "ground_state": {"method": "r²SCAN", "program": "our DFT code", "energy_above_hull_meV_per_atom": 133, "magnetic_order": "none"}, "notes_on_the_results": {"notes": ["Within 1.5 eV of the Fermi level the density of states, per eV and atom and averaged over about 0.1 eV, is highest (1.57) at the upper end of that range. Within 1.5 eV of the Fermi level it is lowest (0.55) at −0.30 eV."]}, "run_times": {"this_property": ["Our DFT code, r²SCAN single point with density of states (10 atoms, 384 k-points, 2,816-point k-mesh for the density of states): 29 s on 16 vCPUs (AMD EPYC)."]}}